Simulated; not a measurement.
{"formula": "Rb2Ni3S4", "space_group": "Fmmm", "property": "lattice thermal conductivity", "of": {"temperature_K": 300}, "method": {"name": "the phonons' Boltzmann equation with three-phonon, four-phonon and isotope scattering, and wave-like tunnelling between branches, on forces from r²SCAN", "program": "The DFT code, phono3py 4.13 and FourPhonon 1.3, with our own scripts for the force constants", "known_error": "In our test of r²SCAN near 300 K on 44 crystals that are bonded in three dimensions, it lay typically 13% above single crystals' measured values and 50% above polycrystals', and one in ten was off by a factor of 2."}, "notes": ["The crystal is taken as perfectly ordered, and any mixing of its elements on one kind of site, as in a solid solution, would usually lower the conductivity, and greatly if their masses differ widely.", "The conductivity is a mean over directions, for the perfect lattice as it is at 0 K, whether or not that survives to this temperature.", "The force constants were fitted to the forces in 132 randomly displaced supercells, with Born charges found by perturbation theory with r²SCAN.", "The strongest bonds set the cubic forces' share, which says little of a loosely held atom.", "The carriers' medians are weighted by the heat that each mode carries, and that of the free path needn't be the product of the other two. These medians follow whichever modes still carry the heat, so more scattering can raise them.", "The carriers' speed along a direction is only its part that way, and the figures that name no direction are of the mean.", "Branches are counted from the lowest at each wavevector.", "The phonons' mesh has 1,100 wavevectors, and a listed mode's share of the heat is that of all its equivalent wavevectors together. The modes nearest Γ also stand for the longer waves that the mesh misses, so their shares, and those of the lowest frequencies, depend on the mesh. The four-phonon rates are sampled at random, so the lifetime and share of a mode that is scattered mostly that way can be far off.", "Tunnelling between branches is in the conductivity, and is left out of the shares of the heat and of the medians.", "An element's sites are numbered in the order in which the structure lists them.", "Wavevectors q are in the reciprocal axes of the conventional cell."], "structure": {"cell": {"a": 5.865, "b": 9.934, "c": 13.804}, "sites": [["Rb", "8i", 0, 0, 0.3383], ["Ni", "4a", 0, 0, 0], ["Ni", "8e", 0.25, 0.25, 0], ["S", "16m", 0, 0.1677, 0.1037]], "relaxed_in": "r²SCAN", "starting_structure": "a calculated one from the Materials Project"}, "values": {"conductivity_W_per_m_K": 3.1, "conductivity_by_axis_W_per_m_K": {"a": 4.5, "b": 4.1, "c": 0.6}, "isotopically_pure_conductivity_W_per_m_K": 3.2, "conductivity_in_100_nm_grains_W_per_m_K": 2.6, "conductivity_by_axis_within_one_100_nm_grain_W_per_m_K": {"a": 3.8, "b": 3.4, "c": 0.44}, "frequency_below_which_heat_is_carried_in_100_nm_grains_cm-1": {"50%": 69, "90%": 177}, "percent_of_heat_by_the_lowest_three_branches_in_100_nm_grains": 48, "lattice_thermal_diffusivity_mm2_per_s": 1.8, "isochoric_heat_capacity_MJ_per_m3_K": 1.68, "heat_carriers": {"median_free_path_nm": 12, "median_speed_km_per_s": 2.0, "median_lifetime_ps": 7.0, "percent_of_heat_capacity_that_carries_half_the_heat": 4.7}, "heat_carriers_along_the_best_direction": {"median_speed_km_per_s": 1.8, "median_lifetime_ps": 6.4, "percent_of_heat_capacity_that_carries_half_the_heat": 3.4}, "heat_carriers_along_the_worst_direction": {"median_speed_km_per_s": 1.2, "median_lifetime_ps": 13, "percent_of_heat_capacity_that_carries_half_the_heat": 0.27}, "frequency_below_which_heat_is_carried_cm-1": {"50%": 56, "90%": 170}, "percent_of_heat_by_frequency_cm-1": {"0 to 25": 10, "25 to 50": 32, "50 to 75": 17, "75 to 100": 4, "100 to 125": 13, "125 to 150": 8, "150 to 175": 9, "175 to 200": 2, "200 to 225": 3, "over 225": 4}, "percent_of_heat_by_branch": {"1": 16, "2": 17, "3": 22, "4": 3, "5": 1, "6": 2, "7 to 27": 40}, "modes_that_carry_the_most_heat": [{"branch": 3, "at": "q = (1/11, 1/5, 1/5)", "equivalent_wavevectors": 8, "frequency_cm-1": 37, "speed_km_per_s": 3.9, "lifetime_ps": 19, "percent_of_heat": 2.2}, {"branch": 3, "at": "q = (0, 1/5, 0)", "equivalent_wavevectors": 2, "frequency_cm-1": 30, "speed_km_per_s": 4.3, "lifetime_ps": 32, "percent_of_heat": 1.7}, {"branch": 3, "at": "q = (0, 1/5, 1/5)", "equivalent_wavevectors": 4, "frequency_cm-1": 30, "speed_km_per_s": 4.1, "lifetime_ps": 23, "percent_of_heat": 1.7}, {"branch": 3, "at": "q = (1/11, 1/5, 0)", "equivalent_wavevectors": 4, "frequency_cm-1": 36, "speed_km_per_s": 4.1, "lifetime_ps": 23, "percent_of_heat": 1.7}, {"branch": 3, "at": "q = (1/11, 0, 0)", "equivalent_wavevectors": 2, "frequency_cm-1": 23, "speed_km_per_s": 4.3, "lifetime_ps": 40, "percent_of_heat": 1.6}, {"branch": 3, "at": "q = (1/11, 0, 1/5)", "equivalent_wavevectors": 4, "frequency_cm-1": 25, "speed_km_per_s": 4.0, "lifetime_ps": 24, "percent_of_heat": 1.4}, {"branch": 3, "at": "q = (0, 0, 1/5)", "equivalent_wavevectors": 2, "frequency_cm-1": 13, "speed_km_per_s": 2.6, "lifetime_ps": 73, "percent_of_heat": 0.9}, {"branch": 3, "at": "q = (1/11, 1/5, 2/5)", "equivalent_wavevectors": 8, "frequency_cm-1": 39, "speed_km_per_s": 3.4, "lifetime_ps": 11, "percent_of_heat": 0.8}], "heat_capacity_weighted_anharmonic_linewidth_percent_of_frequency": 1.3, "cubic_forces_at_classical_thermal_displacements_percent_of_harmonic": 21, "four_phonon_percent_of_heat_carrying_phonons_scattering": 16, "tunnelling_percent_of_conductivity": 3}, "ground_state": {"method": "r²SCAN", "program": "dft", "energy_above_hull_meV_per_atom": 0, "magnetic_order": "none"}, "notes_on_the_results": {"notes": ["The conductivity would be 21% higher without four-phonon scattering, and 1% lower in the relaxation-time approximation.", "Our own correction for the longest sound waves, which phono3py's mesh samples poorly, gives 6% of the conductivity.", "The grains' walls are taken to scatter every phonon. The conductivity in grains includes 0.10 W/(m K) of tunnelling, which was calculated again with the walls' scattering added to the modes' widths. The values by axis within one grain include tunnelling.", "Tunnelling isn't calculated again for the mean values without four-phonon scattering and with one isotope of each element, but is held at 0.10 W/(m K).", "By the fitted force constants, the lowest optical mode at Γ is 68 cm⁻¹, moving the atoms mostly along b, with 99% of its kinetic energy on Rb; and the lowest mode of the waves that double the cell, at the zone-boundary point q = (0, 0, 1), is 16 cm⁻¹, moving the atoms mostly along b, with 39% of its kinetic energy on Rb, 35% on Ni (23% on Ni2 and 12% on Ni1) and 25% on S. Under 40 cm⁻¹ the fit can be off by tens of cm⁻¹, and can hide a weak instability. A mode can be low because its atoms are heavy, so these shares needn't show which atom is held most loosely.", "A separate calculation of its harmonic spectrum, by frozen waves, found no imaginary mode at its own wavevectors.", "The remaining notes are on the crystal's structure and ground state.", "At its size, the gap in r²SCAN is typically 20 to 40% too narrow, by our tests, and can be under half the real one."]}, "run_times": {"this_property": ["Drawing of randomly displaced supercells: 1 s on 4 vCPUs (AMD EPYC).", "r²SCAN single point, 76 runs: from 8 s (45 atoms, 6 k-points) to 17 s (45 atoms, 12 k-points) on 16 vCPUs (AMD EPYC), summing to 14 min.", "r²SCAN single point, 60 runs: from 13 s (27 atoms, 12 k-points) to 43 s (36 atoms, 9 k-points) on 4 vCPUs (AMD EPYC), summing to 23 min.", "r²SCAN DFPT permittivity and Born charges with their ground state (9 atoms, 135 k-points, further k-points of its own for the field's response): 35 s on 16 vCPUs (AMD EPYC).", "phono3py and FourPhonon, phonon Boltzmann transport with three-phonon scattering and randomly sampled four-phonon processes, after a fit of force constants to given forces (9 atoms, 1,100 three-phonon q-points): 4.0 min on 16 vCPUs (AMD EPYC).", "Together these used 6.6 vCPU-hours."]}}